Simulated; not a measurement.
{"formula": "C32H26O8", "space_group": "P-1", "property": "refractive index and optical absorption", "method": {"name": "r²SCAN+rVV10 by independent particles, moved to HSE06's gap, without excitons, local fields, phonons or spin–orbit coupling", "program": "dft", "known_error": "In our tests on three crystals of molecules or rare-gas atoms the refractive index was 6 to 9% too high, partly because their relaxed cells are denser than the measured ones."}, "notes": ["Local fields, which are strong in a molecule or a molecular ion, would lower the index most along its bonds, and can halve the birefringence, though they hardly changed a carbonate's.", "The onsets rest on HSE06's gap, which is too narrow in such crystals, and leave out excitons, which lower a real edge and so take back much of that error, or reverse it. In our two tests, that gap lay 0.3 and 0.4 eV above the measured edge of absorption.", "Coordinates of k are in the reciprocal axes of the conventional cell."], "caution": "Some of these results are doubtful; see the notes after them.", "values": {"refractive_index_at_long_wavelengths": 1.86, "electronic_permittivity": 3.47, "refractive_index_at_589_nm": 1.96, "refractive_index_at_589_nm_by_polarisation": {"at 18° from c": 1.75, "at 33° from a": 1.98, "at 51° from b": 2.13}, "birefringence_at_long_wavelengths": 0.303, "birefringence_at_589_nm": 0.389, "abbe_number": null, "onset_of_direct_absorption_at_1_per_μm_eV": 2.57, "onset_above_band_gap_eV": 0.08, "onset_of_direct_absorption_at_10_per_μm_eV": 2.83, "direct_absorption_at_589_nm_per_μm": 0, "efficiency_of_an_ideal_solar_cell_0.5_μm_thick_by_direct_absorption_percent": 8.2}, "structure": {"cell": {"a": 6.089, "b": 9.508, "c": 11.159, "alpha": 68.54, "beta": 80.27, "gamma": 85.92}, "sites": [["C", "2i", 0.0396, 0.0689, 0.1143], ["C", "2i", 0.0552, 0.7664, 0.6334], ["C", "2i", 0.0668, 0.2254, 0.7148], ["C", "2i", 0.0884, 0.2169, 0.0256], ["C", "2i", 0.0759, 0.6742, 0.9991], ["C", "2i", 0.1537, 0.8097, 0.2214], ["C", "2i", 0.1831, 0.9677, 0.8197], ["C", "2i", 0.2045, 0.9535, 0.1379], ["C", "2i", 0.2367, 0.86, 0.5326], ["C", "2i", 0.2328, 0.1178, 0.7336], ["C", "2i", 0.2357, 0.3859, 0.364], ["C", "2i", 0.2944, 0.7089, 0.9323], ["C", "2i", 0.3008, 0.4271, 0.568], ["C", "2i", 0.3469, 0.8516, 0.8439], ["C", "2i", 0.3624, 0.4464, 0.4361], ["C", "2i", 0.4367, 0.4779, 0.6326], ["H", "2i", 0.0604, 0.1672, 0.3219], ["H", "2i", 0.0389, 0.5625, 0.071], ["H", "2i", 0.1193, 0.674, 0.7113], ["H", "2i", 0.1671, 0.9478, 0.4537], ["H", "2i", 0.2569, 0.2422, 0.974], ["H", "2i", 0.2785, 0.7206, 0.2373], ["H", "2i", 0.3336, 0.9133, 0.5778], ["H", "2i", 0.3472, 0.789, 0.4907], ["H", "2i", 0.3732, 0.9803, 0.0873], ["H", "2i", 0.4024, 0.1462, 0.6849], ["H", "2i", 0.4241, 0.6227, 0.951], ["H", "2i", 0.4831, 0.4998, 0.7863], ["H", "2i", 0.516, 0.8767, 0.7928], ["O", "2i", 0.0681, 0.2979, 0.4351], ["O", "2i", 0.0954, 0.3742, 0.6343], ["O", "2i", 0.2888, 0.4116, 0.2465], ["O", "2i", 0.3664, 0.4548, 0.7587]], "relaxed_in": "r²SCAN+rVV10", "starting_structure": "a measured one from the Crystallography Open Database"}, "ground_state": {"method": "r²SCAN+rVV10", "program": "dft", "energy_above_hull_meV_per_atom": 207, "magnetic_order": "none"}, "notes_on_the_results": {"notes": ["Every transition is moved up by 0.64 eV, which makes the least direct gap 2.53 eV, as in HSE06. The band gap in HSE06 is 2.48 eV, and without phonons nothing is absorbed between the two.", "The transition across r²SCAN+rVV10's least direct gap, at the zone-boundary point k = (0.5, 0, 0), is weak: its Kane energy 2|p|²/m is 0.05 eV, as a mean over polarisations. The first transition at that point whose mean Kane energy is 1 eV or more lies 1.69 eV higher.", "Some polarisation reaches 1 per μm at 2.53 eV, but from 3.61 to 3.77 eV none does, and only at 4.14 eV do they all. The first polarisation lies at 52° from b and the last at 20° from c, 57° apart. In between, the strongest absorption falls back to 0.39 per μm, at 3.67 eV.", "Up to 10 eV, the mean ε₂, smoothed by 0.1 eV, has 5 peaks, of which the lowest in energy and the most prominent are 1.1 at 2.9 eV, 2.5 at 4.1 eV, 8.5 at 4.8 eV and 2.0 at 7.4 eV.", "The mean index rises by 0.1407 from 656 to 486 nm, for an Abbe number of 6.8, which doesn't count, since the crystal absorbs at or near those wavelengths.", "Sunlight (AM1.5G) offers 6.4 mA/cm² above the band gap of 2.48 eV, of which a film 500 nm thick on a mirror, with no reflection at its front, absorbs 4.1. With only the radiative loss of a perfect absorber with that gap, a film's efficiency would be 8.2%.", "A weaker band lies below the main absorption, and the onset at 1 per μm may be either's.", "The remaining notes are on the crystal's structure and ground state.", "In our tests on crystals of molecules, so narrow a gap in r²SCAN+rVV10 was typically 25 to 40% narrower than HSE06's, which may itself be too narrow."]}, "run_times": {"this_property": ["HSE06 single point with band energies (66 atoms, 20 k-points, bands at 6 k-points): 49 s on 32 vCPUs (Intel Xeon).", "r²SCAN+rVV10 single point with independent-particle optics (66 atoms, 36 k-points, 18-point k-mesh for the optics, 251 bands, k·p interpolation between the k-points): 1.8 min on 16 vCPUs (Intel Xeon).", "r²SCAN+rVV10 single point with independent-particle optics (66 atoms, 36 k-points, 1 k-point for the optics, 84 empty bands): 49 s on 16 vCPUs (Intel Xeon).", "Together these used 68 vCPU-minutes."]}}